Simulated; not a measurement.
{"formula": "C18S2F10", "space_group": "P-1", "property": "spin–orbit splittings at the band edges", "method": {"name": "r²SCAN with spin–orbit coupling", "program": "dft", "known_error": "In our tests on 11 semiconductors with no atom heavier than tellurium, r²SCAN's split-off energies were typically 5% under the measured ones (in Carrier and Wei, arXiv:cond-mat/0403409), while its gaps are usually too narrow, and its spin splittings have had only one test against measurement (Sakano et al., arXiv:1205.3005)."}, "notes": ["The bands, and so the gap, were made self-consistent with spin–orbit coupling, with no atom moved.", "The crystal has an inversion, which with time reversal keeps every level twofold, so no band's spins are split.", "Coordinates of k are in the reciprocal axes of the conventional cell.", "The remaining notes are on the crystal's structure and ground state.", "In a crystal of molecules, the gap in r²SCAN+rVV10 was typically 35 to 45% narrower than by G₀W₀ in our tests."], "values": {"r²SCAN_gap_without_the_coupling_eV": 2.3, "r²SCAN_gap_with_the_coupling_eV": 2.3, "valence_top_at": "near k = (0.08, 0.04, 0.5)", "conduction_bottom_at": "Γ", "valence_spin_splitting_meV": 0, "valence_spin_splitting_coefficient_α_eV_Å": 0, "conduction_spin_splitting_meV": 0, "conduction_spin_splitting_coefficient_α_eV_Å": 0}, "structure": {"cell": {"a": 7.569, "b": 7.689, "c": 12.99, "alpha": 84.34, "beta": 87.32, "gamma": 70.19}, "sites": [["C", "2i", 0.0176, 0.317, 0.0335], ["C", "2i", 0.066, 0.6008, 0.0595], ["C", "2i", 0.0869, 0.4149, 0.0961], ["C", "2i", 0.1396, 0.205, 0.617], ["C", "2i", 0.1625, 0.0217, 0.6527], ["C", "2i", 0.1767, 0.3664, 0.1957], ["C", "2i", 0.2091, 0.3101, 0.6735], ["C", "2i", 0.2175, 0.5184, 0.229], ["C", "2i", 0.228, 0.2019, 0.2607], ["C", "2i", 0.2526, 0.9444, 0.745], ["C", "2i", 0.2985, 0.2329, 0.7659], ["C", "2i", 0.3037, 0.5065, 0.3225], ["C", "2i", 0.3165, 0.1893, 0.3533], ["C", "2i", 0.3229, 0.0475, 0.8043], ["C", "2i", 0.3551, 0.3409, 0.3845], ["C", "2i", 0.4134, 0.0041, 0.9038], ["C", "2i", 0.4497, 0.1602, 0.9355], ["C", "2i", 0.4677, 0.8436, 0.9712], ["S", "2i", 0.1507, 0.7156, 0.143], ["S", "2i", 0.3803, 0.3538, 0.8469], ["F", "2i", 0.0295, 0.1405, 0.0602], ["F", "2i", 0.0484, 0.2788, 0.5296], ["F", "2i", 0.0953, 0.9214, 0.5981], ["F", "2i", 0.1844, 0.4865, 0.6404], ["F", "2i", 0.1971, 0.0504, 0.2362], ["F", "2i", 0.2664, 0.7692, 0.7746], ["F", "2i", 0.3361, 0.6533, 0.3534], ["F", "2i", 0.3656, 0.0309, 0.4138], ["F", "2i", 0.4402, 0.3247, 0.4737], ["F", "2i", 0.4451, 0.6868, 0.9474]], "relaxed_in": "r²SCAN+rVV10", "starting_structure": "a measured one from the Crystallography Open Database"}, "ground_state": {"method": "r²SCAN+rVV10", "program": "dft", "energy_above_hull_meV_per_atom": 278, "magnetic_order": "none"}, "notes_on_the_results": {"notes": ["Without the coupling, neither edge is a threefold level that lies clear of the other bands, so no split-off energy is given."]}, "run_times": {"this_property": ["r²SCAN single point, 2 runs (60 atoms): 59 s (18 k-points) and 98 s (60 k-points) on 4 vCPUs.", "r²SCAN single point with band energies, 2 runs (60 atoms, 18 k-points): 57 s (bands at 29 k-points) and 72 s (bands at 94 k-points) on 16 vCPUs (Intel Xeon).", "r²SCAN+SOC single point with band energies (60 atoms, 18 k-points, with a search for the band edges over many further k-points): 42 s on 16 vCPUs (Intel Xeon).", "Together these used 56 vCPU-minutes."]}}